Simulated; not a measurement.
{"material": "amorphous Sn₃₈Ga₃₃Zn₂₉ oxide", "family": "amorphous oxide semiconductors", "design": {"base": "Ga", "second": "Sn", "second_percent": 38, "third": "Zn", "third_percent": 29, "fourth": null, "fourth_percent": 0}, "nominal_atomic_percent": {"Ga": 12.97, "O": 60.71, "Sn": 14.93, "Zn": 11.39}, "method": "One cell of this glass, which learned potentials quenched from the melt and DFT then relaxed. One cell's values scatter about the glass's. Springs kept the hot anions from pairing. So fast a quench leaves more disorder than a real glass has, and the composition may really crystallise or unmix. VASP then calculated the cells in r²SCAN+rVV10 at one k-point, without spin. A cell counts as relaxed if no force is over 0.15 eV/Å. A learned potential proposes how the ions follow a strain or a field, and directions in which it slides are pinned. That can leave one cell's modulus a fifth too high. The moduli are Voigt's averages, an upper bound. Neighbours are counted within 1.32 times the cation's usual distance to its three nearest anions, and their means are over the cations. The mean bond length averages each kind of bond's median. The formation energy is from the elements' crystals and molecules, whose runs had their own cutoff and k-meshes, with no correction. The electrons' responses are plain r²SCAN's. The spectrum is of independent electrons on a finer mesh, with the empty bands raised by HSE06's shift. Tauc's line is fitted where α is 30,000 to 200,000 per cm, and no gap is given where it ends well below the cells' lowest transitions. The index is at 633 nm, from ε∞ in a finite field, with that spectrum's dispersion.", "check_against_measurements": {"summary": "Against measurements on dense films and bulk glasses of oxides and oxynitrides, this method's mean error, and its root-mean-square error in a change, were: density 1% low and 5% (45 cases); Young's modulus 18% low and 21% (29 cases); index 1% high and 3% (34 cases); dielectric constant κ 3% low and 37% (76 cases); Tauc gap 13% low and 23% (31 cases, and 1 with no value). Over amorphous materials of all sorts, they were 1% high and 2% for 50 bond lengths, and 1% high and 13% for 53 coordination numbers. No formation energy or thermal conductivity was compared.", "properties": {"density": {"bar": "met", "least_change_taken_as_resolved": "12%"}, "Young's modulus": {"bar": "missed, with an error in a change of 21% (23% among films), against a bar of 11% and 64% for predicting no change", "least_change_taken_as_resolved": "26%"}, "refractive index": {"bar": "missed, with an error in a change of 4.1% among films, against a bar of 3.5% and 19% for predicting no change", "least_change_taken_as_resolved": "7%"}, "dielectric constant κ": {"bar": "missed, with an error in a change of 37% (45% among films), against a bar of 15% and 90% for predicting no change", "least_change_taken_as_resolved": "57%"}, "mean bond length": {"bar": "missed, with an error in a change of 2.7% among films, against a bar of 2% and 22% for predicting no change", "least_change_taken_as_resolved": "4%"}, "mean coordination number": {"bar": "missed, with an error in a change of 13% (15% among films), against a bar of 10% and 69% for predicting no change", "least_change_taken_as_resolved": "17%"}}}, "atoms_in_the_cell": {"Ga": 12, "O": 60, "Sn": 15, "Zn": 12}, "density_g_per_cm3": 6.02, "youngs_modulus_gpa": 121.847, "mean_coordination": 5.026, "mean_bond_length_angstrom": 2.003, "formation_energy_ev_per_atom": -1.798, "bulk_modulus_gpa": 100.887, "shear_modulus_gpa": 46.911, "failures": [], "structure_from_the_learned_potential": {"cubic_cell_side_angstrom": 10.65, "positions_angstrom": {"Ga": [[5.232, 10.554, 4.75], [7.888, 4.348, 0.269], [9.305, 3.403, 8.264], [2.482, 10.073, 3.669], [5.114, 5.726, 3.92], [4.61, 3.027, 5.354], [3.554, 0.838, 7.375], [9.351, 2.862, 2.48], [9.775, 7.986, 7.757], [7.49, 8.013, 5.211], [1.666, 5.825, 9.275], [2.221, 8.565, 7.979]], "O": [[2.735, 7.356, 9.404], [6.062, 7.173, 10.643], [3.116, 7.289, 6.676], [2.784, 3.304, 5.445], [1.179, 8.663, 4.138], [9.233, 9.746, 7.133], [0.225, 2.93, 5.501], [8.836, 8.308, 9.467], [0.703, 8.464, 6.744], [0.521, 6.332, 3.41], [6.225, 9.247, 8.653], [7.001, 1.63, 6.714], [0.068, 1.707, 2.834], [5.283, 4.086, 9.48], [0.835, 5.435, 6.0], [6.232, 0.994, 3.664], [9.537, 3.918, 1.005], [4.001, 9.324, 4.326], [3.932, 9.884, 0.237], [8.889, 0.527, 4.769], [5.514, 6.604, 2.413], [5.306, 3.856, 3.902], [7.238, 0.789, 9.33], [2.879, 7.377, 1.729], [3.139, 1.27, 3.255], [6.854, 9.831, 1.103], [5.708, 6.629, 7.727], [1.358, 0.388, 4.989], [6.389, 9.452, 5.985], [5.099, 1.642, 0.801], [2.019, 1.755, 7.709], [4.796, 1.311, 8.713], [0.124, 6.74, 8.756], [3.566, 4.612, 1.066], [7.054, 8.846, 3.513], [5.432, 3.918, 6.8], [3.583, 9.696, 7.461], [4.492, 1.239, 5.831], [10.425, 1.337, 10.52], [6.565, 4.232, 1.414], [0.349, 8.086, 0.93], [1.279, 3.977, 2.972], [9.543, 9.839, 2.374], [1.47, 9.652, 9.39], [9.324, 8.257, 4.725], [6.397, 6.492, 5.047], [7.92, 3.147, 9.468], [8.689, 7.076, 1.716], [0.317, 3.905, 8.708], [2.248, 2.166, 0.032], [9.503, 1.738, 7.49], [8.151, 7.27, 7.033], [0.924, 5.447, 0.321], [3.239, 5.948, 4.028], [2.687, 4.695, 8.267], [8.355, 4.098, 6.812], [1.881, 10.101, 1.833], [8.798, 3.631, 4.062], [8.058, 1.683, 1.78], [8.298, 5.752, 9.787]], "Sn": [[6.787, 7.899, 1.734], [2.2, 5.578, 2.148], [10.438, 9.881, 5.451], [9.841, 6.824, 10.573], [7.445, 10.483, 7.516], [1.882, 6.945, 5.175], [5.606, 10.641, 10.275], [8.828, 2.374, 5.696], [10.219, 8.009, 2.839], [1.6, 2.279, 4.039], [1.494, 3.634, 7.004], [2.32, 8.656, 0.358], [7.099, 7.374, 8.955], [6.21, 2.723, 8.312], [7.809, 0.022, 2.92]], "Zn": [[0.643, 3.313, 0.16], [3.229, 0.955, 1.299], [4.83, 8.291, 6.85], [0.2, 0.334, 1.458], [1.272, 0.943, 9.326], [10.512, 4.721, 4.399], [4.45, 5.274, 8.078], [3.92, 3.104, 10.497], [5.937, 2.627, 2.342], [7.009, 5.417, 6.505], [5.195, 5.526, 0.763], [8.578, 1.382, 10.511]]}}, "structure_relaxed_by_dft": {"cubic_cell_side_angstrom": 10.636, "positions_angstrom": {"Ga": [[5.246, 10.531, 4.754], [7.856, 4.358, 0.274], [9.285, 3.404, 8.267], [2.497, 10.047, 3.661], [5.106, 5.72, 3.911], [4.605, 3.019, 5.343], [3.536, 0.832, 7.363], [9.343, 2.868, 2.475], [9.778, 7.97, 7.746], [7.487, 8.005, 5.209], [1.67, 5.794, 9.277], [2.239, 8.526, 7.966]], "O": [[2.753, 7.327, 9.404], [6.053, 7.176, 10.621], [3.13, 7.244, 6.67], [2.774, 3.293, 5.442], [1.184, 8.644, 4.115], [9.243, 9.732, 7.123], [0.211, 2.904, 5.508], [8.836, 8.307, 9.459], [0.723, 8.435, 6.718], [0.5, 6.31, 3.402], [6.238, 9.257, 8.638], [6.974, 1.645, 6.688], [0.064, 1.691, 2.837], [5.273, 4.109, 9.471], [0.825, 5.422, 6.004], [6.226, 0.998, 3.653], [9.518, 3.928, 0.996], [4.015, 9.287, 4.325], [3.952, 9.841, 0.261], [8.869, 0.521, 4.764], [5.475, 6.621, 2.404], [5.292, 3.847, 3.883], [7.228, 0.812, 9.315], [2.862, 7.36, 1.74], [3.143, 1.266, 3.255], [6.858, 9.823, 1.092], [5.71, 6.634, 7.707], [1.367, 0.382, 4.996], [6.403, 9.458, 5.982], [5.098, 1.643, 0.79], [1.994, 1.747, 7.696], [4.781, 1.317, 8.701], [0.135, 6.725, 8.749], [3.546, 4.601, 1.064], [7.044, 8.842, 3.508], [5.42, 3.922, 6.79], [3.589, 9.673, 7.439], [4.48, 1.23, 5.821], [10.404, 1.341, 10.498], [6.544, 4.248, 1.437], [0.351, 8.077, 0.926], [1.261, 3.955, 2.971], [9.541, 9.83, 2.381], [1.476, 9.624, 9.369], [9.321, 8.243, 4.714], [6.401, 6.481, 5.033], [7.887, 3.163, 9.454], [8.669, 7.07, 1.714], [0.32, 3.9, 8.707], [2.247, 2.15, 0.034], [9.454, 1.716, 7.498], [8.148, 7.266, 7.02], [0.917, 5.436, 0.338], [3.221, 5.926, 4.03], [2.691, 4.668, 8.257], [8.36, 4.105, 6.798], [1.883, 10.084, 1.826], [8.77, 3.631, 4.059], [8.042, 1.689, 1.776], [8.275, 5.758, 9.764]], "Sn": [[6.767, 7.896, 1.731], [2.184, 5.559, 2.153], [10.429, 9.865, 5.434], [9.824, 6.814, 10.56], [7.471, 10.503, 7.51], [1.869, 6.932, 5.176], [5.603, 10.627, 10.255], [8.804, 2.371, 5.692], [10.206, 7.994, 2.827], [1.598, 2.27, 4.039], [1.485, 3.628, 6.994], [2.327, 8.638, 0.359], [7.089, 7.387, 8.937], [6.187, 2.733, 8.305], [7.803, 0.026, 2.909]], "Zn": [[0.644, 3.301, 0.167], [3.235, 0.95, 1.3], [4.837, 8.278, 6.806], [0.204, 0.329, 1.441], [1.261, 0.927, 9.311], [10.475, 4.715, 4.404], [4.436, 5.298, 8.052], [3.907, 3.107, 10.466], [5.926, 2.622, 2.339], [7.004, 5.412, 6.503], [5.17, 5.526, 0.746], [8.558, 1.401, 10.503]]}}, "run_times": ["melt and quench on the learned potential PET-MAD-S 1.6 (with VASP's single points, to correct its pressure), 6 runs (97 to 104 atoms): 2,025 to 5,098 s each on 16 vCPUs (AMD EPYC, Intel Xeon).", "r²SCAN+rVV10 relaxation in VASP, 6 runs (97 to 104 atoms): 648 to 1,503 s each on 16 vCPUs (AMD EPYC, Intel Xeon).", "r²SCAN response to a field in VASP, 4 runs (97 to 104 atoms): 1,351 to 3,878 s each on 16 vCPUs (AMD EPYC, Intel Xeon).", "r²SCAN+rVV10 force constants in VASP, 4 runs (97 to 104 atoms): 1,367 to 3,529 s each on 16 vCPUs (AMD EPYC, Intel Xeon).", "r²SCAN+rVV10 elastic constants in VASP, 6 runs (97 to 104 atoms): 2,272 to 4,604 s each on 16 vCPUs (AMD EPYC, Intel Xeon).", "HSE06 levels in VASP, 4 runs (97 to 104 atoms): 210 to 944 s each on 16 vCPUs (AMD EPYC, Intel Xeon).", "r²SCAN optical spectrum in VASP, 4 runs (97 to 104 atoms): 1,124 to 2,834 s each on 16 vCPUs (AMD EPYC, Intel Xeon)."]}